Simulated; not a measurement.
{"formula": "CsAs2Se3", "space_group": "Pnma", "property": "doping limits", "method": {"name": "r²SCAN+rVV10 supercells of the charged native defects, at one k-point, corrected for their size, and set against HSE06's band edges", "program": "VASP 6.6.1, with our DFT code for the band edges and the permittivity, and pydefect 0.10.1 for the correction", "known_error": "Where two crystals' limits differed by 0.75 eV or more, the one with the lower value had reached the higher measured carrier density in 26 of 26 p-type pairs, mostly against three oxides, and 36 of 47 n-type ones, and in wide gaps the limits can be too hopeful by 0.7 eV or more."}, "notes": ["A limit is the Fermi level at which the first of these native defects costs nothing, and says nothing of whether a dopant dissolves or is shallow.", "The remaining notes are on the crystal's structure and ground state.", "The gap in r²SCAN+rVV10 is typically 20 to 30% too narrow, by our tests."], "structure": {"cell": {"a": 14.734, "b": 7.474, "c": 13.357}, "sites": [["Cs", "4c", 0.0808, 0.25, 0.0964], ["Cs", "4c", 0.4061, 0.25, 0.0886], ["As", "4c", 0.2896, 0.25, 0.434], ["As", "4c", 0.4852, 0.25, 0.7785], ["As", "8d", 0.2439, 0.5812, 0.2275], ["Se", "4c", 0.0945, 0.25, 0.5936], ["Se", "4c", 0.3918, 0.25, 0.57], ["Se", "8d", 0.1151, 0.5117, 0.3372], ["Se", "8d", 0.1396, 0.0085, 0.8545]], "relaxed_in": "r²SCAN+rVV10", "starting_structure": "a calculated one from the Materials Project"}, "values": {"host_band_gap_eV": 2.08, "p_type_limit_above_valence_band_eV": null, "n_type_limit_below_conduction_band_eV": 0.42, "growth_for_these_limits": "the best for each doping", "are_only_lower_bounds": true}, "ground_state": {"method": "r²SCAN+rVV10", "program": "our DFT code", "energy_above_hull_meV_per_atom": 0, "magnetic_order": "none"}, "notes_on_the_results": {"notes": ["The limits are from vacancies of Cs, As and Se; interstitial Cs, As and Se; the antisites Cs on As, Cs on Se, As on Cs, As on Se, Se on Cs and Se on As. Of the sites of Se, only three were calculated. Net charges are in brackets, with any spin. The elements' usual charges are no guide here, so each is taken with its electrons paired at growing charges of both signs, up to one that is too great for it, and beyond 4 only as far as its ions' full charges lead. One that involves only Cs keeps its usual charge, though. Unpaired electrons are tried where one of those states has a level for them. A listed state needn't be the defect's stable one anywhere in the gap, and at a high charge may include carriers that the host traps beside it. A defect that rebuilds its bonds in a way that wasn't calculated may cost less, which would make a limit too hopeful. The supercell has 96 atoms, and its images lie 14.9 Å apart. There, at one mean-value k-point, away from Γ, VASP relaxed 271 defect structures with PBEsol, and then, with r²SCAN+rVV10, each defect's best at each charge that it held. A relaxation stops, often at its first step in the second functional, once it is predicted to gain under 4 meV more in the first or 8 meV in the second, and that gain is counted. One that runs out of steps may have up to 50 meV left. The size correction (after Kumagai and Oba) uses a static permittivity of 10.2 to 16.5 by axis.", "Aligned by the mean electrostatic potential, HSE06's valence-band top lies 0.19 eV below r²SCAN+rVV10's, and its conduction-band bottom 0.23 eV above r²SCAN+rVV10's, whose gap is 1.67 eV with the supercell's settings. The chemical potentials are bounded by the crystal's competing phases, calculated in our DFT code with r²SCAN+rVV10 at 0 K. Any lower form of its own formula is ignored.", "p-type limit: not settled, since the whole cell rearranged around As on Se (5+), which might pin first. The structures that did settle put it at 0.17 eV or more, counted from the valence-band top into the gap. With the Fermi level at that value, interstitial As (3+) costs nothing. This is with chemical potentials, counted from the elements at 0 K, of −2.70 eV for Cs, −0.31 eV for As and −0.02 eV for Se, in equilibrium with solid As₂Se₃ from the Materials Project and solid CsAsSe₂ from the Materials Project.", "In that growth, with the Fermi level at the valence-band top, the formation energies, in the order in which the donors would pin it, are −0.52 eV for interstitial As (3+), −0.15 eV for Se on As (+), 0.00 eV for the Se vacancy (2+), 0.26 eV for As on Se (3+), 0.38 eV for interstitial Se (4+), 0.21 eV for the As vacancy (2+, spin 1/2), 0.36 eV for interstitial Se (3+, spin 1/2), 0.42 eV for Cs on Se (3+), 0.66 eV for As on Cs (4+), 0.44 eV for interstitial As (2+, spin 1/2), 0.46 eV for interstitial Se (2+), 0.53 eV for As on Cs (2+), 0.82 eV for the As vacancy (3+), 0.30 eV for the As vacancy (+), 0.30 eV for interstitial As (+), 1.47 eV for Cs on As (4+), 1.84 eV for interstitial As (4+, spin 1/2), 2.37 eV for interstitial As (5+), 0.97 eV for As on Se (2+, spin 1/2), 0.49 eV for interstitial Cs (+), 1.05 eV for Cs on Se (2+, spin 1/2), 0.55 eV for As on Se (+), 0.63 eV for the Se vacancy (+, spin 1/2), 1.93 eV for Cs on As (3+, spin 1/2), 0.66 eV for Se on Cs (+), 1.75 eV for Cs on As (2+), 0.96 eV for interstitial Se (+, spin 1/2), 1.92 eV for Cs on Se (+) and 2.42 eV for Cs on As (+, spin 1/2). Where a defect costs more at a greater charge, by these energies it never takes that charge with the Fermi level in the gap. Interstitial As (3+) has 3 Se at 2.39 to 2.44 Å, and one Cs atom has moved 1.8 Å away from it.", "n-type limit: 0.42 eV, counted from the conduction-band bottom into the gap. With the Fermi level there, the As vacancy (3−) costs nothing. This is in the growth that favours n-type doping most, with chemical potentials, counted from the elements at 0 K, of −2.39 eV for Cs, 0.00 eV for As and −0.33 eV for Se, in equilibrium with elemental As and solid CsAsSe₂ from the Materials Project.", "In that growth, with the Fermi level at the conduction-band bottom, the formation energies, in the order in which the acceptors would pin it, are −1.26 eV for the As vacancy (3−), −0.25 eV for As on Se (−), −0.43 eV for the As vacancy (2−, spin 1/2), −0.17 eV for the Cs vacancy (−), −0.45 eV for Se on As (3−), −0.16 eV for Cs on As (2−), −0.06 eV for the As vacancy (−), 0.01 eV for interstitial Se (2−), 0.05 eV for As on Cs (2−), 0.23 eV for Se on As (5−), 0.23 eV for interstitial Se (4−), 0.26 eV for Se on As (4−, spin 1/2), 0.14 eV for the Se vacancy (2−), 0.14 eV for Se on As (2−, spin 1/2), 0.29 eV for the Se vacancy (3−, spin 1/2), 0.75 eV for Se on As (7−), 0.35 eV for Se on Cs (2−, spin 1/2), 0.90 eV for the Se vacancy (4−), 0.98 eV for As on Cs (4−), 0.78 eV for Se on Cs (3−), 0.29 eV for Se on As (−), 0.34 eV for interstitial As (−), 0.61 eV for the Se vacancy (−, spin 1/2), 1.89 eV for Cs on Se (3−), 0.82 eV for Se on Cs (−), 0.86 eV for interstitial Se (−, spin 1/2), 0.98 eV for As on Cs (−, spin 1/2), 2.11 eV for Cs on Se (2−, spin 1/2) and 2.04 eV for Cs on Se (−). Where a defect costs more at a greater charge, by these energies it never takes that charge with the Fermi level in the gap. Around the As vacancy (3−), its 3 nearest Se (at first 2.36 to 2.44 Å away) move by up to 0.3 Å outwards, and one As and one Se have formed a bond of 2.85 Å.", "The Se vacancy (4+), the Se vacancy (3+), As on Cs (3+), As on Se (7+), Se on Cs (3+), Se on Cs (2+), Se on As (3+) and Se on As (2+) are left out, since each doesn't hold that charge here, and takes electrons from the valence band or from distant atoms. The As vacancy (5−), the As vacancy (4−), interstitial As (3−), interstitial As (2−), interstitial Se (3−), Cs on As (4−), Cs on As (3−), As on Cs (3−), As on Se (3−), As on Se (2−) and Se on As (6−) are left out, since each doesn't hold that charge here, and gives electrons to the conduction band or to distant atoms. As on Cs (+) is left out, since it gave no energy, so a limit may in truth lie deeper in the gap. Whether a defect holds a charge was tested only in PBEsol or r²SCAN, so a state that is left out might be held with the Fermi level between r²SCAN's band edge and HSE06's. A hole or an electron in a wide orbital that is made of a band's own states is taken to move with that band's edge from r²SCAN to HSE06. The formation energies above include that change, which is 0.37 eV for the As vacancy (3+), 0.37 eV for interstitial As (5+), 0.19 eV for interstitial As (4+, spin 1/2), 0.45 eV for the Se vacancy (4−) and 0.45 eV for Se on Cs (3−)."]}, "run_times": {"this_property": ["Our DFT code, r²SCAN single point, 2 runs (48 atoms): 22 s (12 k-points) and 33 s (45 k-points) on 16 vCPUs (AMD EPYC).", "Our DFT code, r²SCAN single point with band energies, 3 runs (48 atoms): from 36 s (16 k-points, bands at 4 k-points) to 1.9 min (12 k-points, bands at 57 k-points) on 16 vCPUs (AMD EPYC), summing to 4.0 min.", "Our DFT code, HSE06 single point with band energies (48 atoms, 4 k-points, bands at 3 k-points): 1.9 h on 32 vCPUs (AMD EPYC).", "Our DFT code, r²SCAN DFPT Γ-point phonons, permittivity and Born charges with their ground state (48 atoms, 12 k-points, further k-points of its own for the field's response): 8.6 min on 16 vCPUs (AMD EPYC).", "pydefect, finite-size charge corrections, 328 runs: 2 to 4 s each on 4 vCPUs, summing to 12 min.", "Its runs, timed or not, include those on the perfect crystal, and any on an element, but not those behind its hull of competing phases."]}}